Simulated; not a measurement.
{"formula": "TaCoRuAl", "space_group": "F-43m", "property": "altermagnetism and spin splitting", "method": {"name": "r²SCAN", "program": "dft", "known_error": "Its classing of a given order agreed with a second analysis for all 137 antiferromagnets in our tests, so it is as sure as the calculated order and structure."}, "notes": ["The values leave out spin–orbit coupling.", "The remaining notes are on the crystal's structure and ground state.", "r²SCAN puts the magnetic metals Cr, Fe and Co too low in energy beside many of their compounds, so one that has been made can seem unstable, most of all where that element is among its competing phases.", "r²SCAN can give a metal moments that are too large, or that the real one lacks, and can choose the wrong order."], "values": {"is_altermagnet": false, "largest_spin_moment_within_a_sphere_μB": 1.35}, "structure": {"cell": {"a": 6.06}, "sites": [["Ta", "4a", 0, 0, 0], ["Co", "4c", 0.25, 0.25, 0.25], ["Ru", "4d", 0.75, 0.75, 0.75], ["Al", "4b", 0.5, 0.5, 0.5]], "relaxed_in": "r²SCAN", "starting_structure": "a calculated one from the Open Quantum Materials Database"}, "ground_state": {"method": "r²SCAN", "program": "dft", "energy_above_hull_meV_per_atom": 73, "magnetic_order": "antiferromagnetic"}, "notes_on_the_results": {"notes": ["In the calculated order, spins are opposed in 2/3 of the Co–Co pairs at 4.28 Å and in none at 6.06 Å. The real crystal's pattern can be another.", "It isn't an altermagnet, since a translation takes one spin's atoms to the other's, which makes the two spins' bands the same at every k-point. None of the orders that were searched is one."]}}